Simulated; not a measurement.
{"formula": "NaFeO2", "space_group": "P4_12_12", "property": "orbital make-up of the electronic states", "method": {"name": "r²SCAN+U (U = 2.5 eV on Fe), with Löwdin's projections of the states", "program": "our DFT code", "known_error": "In our tests on eleven compounds of Cr to Ni, VASP's U, which acts on other orbitals than our DFT code's, gave the d states 1 to 9 points more of the valence edge, in one made the lowest empty state another band's, and moved the d states' centre up by up to 0.4 eV and the anion's p down by up to 0.6 in the five where those were compared, while another choice of orbitals often changes a share by 10 to 60% of itself."}, "notes": ["Our DFT code projects the states on free atoms' orbitals, made orthogonal by Löwdin's method, and our own script averages over energy, so counts and shares are approximate.", "A shell's centre is the mean energy of the middle 80% of its filled states, over all its element's atoms, and its marks are the means around their 10% and 90% points. Its count includes its share of the bonds, so a formally empty shell has one too.", "What a shell has below the lowest energy that is counted, as in the 2s bands of N, O and F, is left out, so its count can be short.", "Energies are from the valence-band top, and states are counted down to −12 eV. A shell may have gaps between its marks, so its centre is a mean and needn't be a level. Weight in a distant band can pull a mark far out, and the centre too.", "The U lowers the filled states of the shell that it acts on and raises the empty ones, so these figures depend on its size.", "The shares of the highest filled and the lowest empty state are means over any states that are degenerate with them. Those within 0.3 eV can differ, since a flatter band nearby can outweigh that state.", "The rest of the states lies in shells that aren't named, such as most elements' outer s, or in no orbital, as between the atoms. At the lowest empty state it is so large that the named shells are a poor description. Most metals' empty p shells aren't projected on, so their neighbours' counts and shares take in part of that weight.", "The remaining notes are on the crystal's structure and ground state.", "A real form can lie above another if it is made at high pressure or temperature. DFT can also misrank two forms, as r²SCAN puts rutile above anatase, and hcp Co above bcc.", "In our tests on oxides, the gap in r²SCAN with a U missed measured ones by 0.5 eV on average, and was about as often too wide as too narrow.", "r²SCAN+U can choose the wrong magnetic order, or give one to a crystal that really has none."], "values": {"filled_shells": {"Fe 3d": {"electrons_per_atom": 5.7, "centre_eV": -4.61, "lower_mark_eV": -5.9, "upper_mark_eV": -0.9}, "O 2p": {"electrons_per_atom": 5.2, "centre_eV": -2.08, "lower_mark_eV": -4.9, "upper_mark_eV": -0.4}}, "shares_within_0.3_eV_of_the_valence_band_top_percent": {"O 2p": 79, "Fe 3d": 18, "the rest": 3}, "shares_within_0.3_eV_of_the_conduction_band_bottom_percent": {"Fe 3d": 85, "O 2p": 11, "the rest": 4}, "shares_of_the_highest_filled_state_percent": {"O 2p": 80, "Fe 3d": 17, "the rest": 3}, "shares_of_the_lowest_empty_state_percent": {"Fe 3d": 14, "O 2p": 3, "the rest": 83}}, "structure": {"cell": {"a": 5.562, "c": 7.185}, "sites": [["Na", "4a", 0.198, 0.198, 0], ["Fe", "4a", 0.8141, 0.8141, 0], ["O", "8b", 0.1464, 0.7783, 0.9636]], "relaxed_in": "r²SCAN+U (U = 2.5 eV on Fe)", "starting_structure": "a calculated one from the Materials Project"}, "ground_state": {"method": "r²SCAN+U", "program": "our DFT code", "energy_above_hull_meV_per_atom": 10, "magnetic_order": "antiferromagnetic"}, "notes_on_the_results": {"notes": ["The remaining notes are on the crystal's structure and ground state.", "The crystal lies 10 meV per atom above another structure of this formula, one from the Materials Project in space group R-3m."]}, "run_times": {"this_property": ["Our DFT code, r²SCAN+U single point with density of states (16 atoms, 100 k-points, 800-point k-mesh for the density of states, spin-polarised): 72 s on 16 vCPUs (AMD EPYC)."]}}